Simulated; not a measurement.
{"formula": "SrYCuTeSe2", "space_group": "Cmcm", "property": "orbital make-up of the electronic states", "method": {"name": "r²SCAN+rVV10, with Löwdin's projections of the states", "program": "our DFT code", "known_error": "In our tests on 61 crystals, our DFT code and VASP agreed within 0.05 eV on a centre and 1 point on a share nine times in ten, but another choice of orbitals often changes a share by 10 to 60% of itself, and typically moves a centre by 0.1 eV, or by 0.3 for an early metal's d and 0.7 for a metal's p."}, "notes": ["Our DFT code projects the states on free atoms' orbitals, made orthogonal by Löwdin's method, and our own script averages over energy, so counts and shares are approximate.", "A shell's centre is the mean energy of the middle 80% of its filled states, over all its element's atoms, and its marks are the means around their 10% and 90% points. Its count includes its share of the bonds, so a formally empty shell has one too.", "Energies are from the valence-band top, and states are counted down to −12 eV, or −17 for Y 4d, Te 5s, Te 5p and Se 4p. A shell may have gaps between its marks, so its centre is a mean and needn't be a level. Weight in a distant band can pull a mark far out, and the centre too.", "The shares of the highest filled and the lowest empty state are means over any states that are degenerate with them. Those within 0.3 eV can differ, since a flatter band nearby can outweigh that state.", "The rest of the states lies in shells that aren't named, such as most elements' outer s, or in no orbital, as between the atoms. Most metals' empty p shells aren't projected on, so their neighbours' counts and shares take in part of that weight.", "The empty d shell of Sr is projected on for the shares, and not for the counts.", "The d shells of Sr and Y are wide enough to take in part of the neighbours' states, so their weight in the filled states can be too high.", "These states are calculated without spin–orbit coupling, which would split Se 4p and Te 5p.", "The remaining notes are on the crystal's structure and ground state.", "r²SCAN+rVV10 puts Cu's and Ag's filled d levels too high, so such a compound's gap is typically 0.6 to 1.1 eV too narrow, and can close."], "values": {"filled_shells": {"Y 4d": {"electrons_per_atom": 1.9, "centre_eV": null, "lower_mark_eV": null, "upper_mark_eV": -1.2}, "Cu 3d": {"electrons_per_atom": 9.8, "centre_eV": -2.23, "lower_mark_eV": -3.4, "upper_mark_eV": -1.0}, "Te 5s": {"electrons_per_atom": 1.7, "centre_eV": -11.28, "lower_mark_eV": -11.5, "upper_mark_eV": -9.4}, "Te 5p": {"electrons_per_atom": 4.9, "centre_eV": -2.81, "lower_mark_eV": -4.6, "upper_mark_eV": -0.8}, "Se 4p": {"electrons_per_atom": 5.0, "centre_eV": -2.92, "lower_mark_eV": -4.3, "upper_mark_eV": -1.2}}, "shares_within_0.3_eV_of_the_valence_band_top_percent": {"Te 5p": 43, "Cu 3d": 28, "Se 4p": 21, "Sr 4d": 3, "Y 4d": 2, "the rest": 2}, "shares_within_0.3_eV_of_the_conduction_band_bottom_percent": {"Y 4d": 59, "Sr 4d": 27, "Se 4p": 4, "Cu 3d": 3, "Te 5p": 1, "the rest": 6}, "shares_of_the_highest_filled_state_percent": {"Te 5p": 50, "Cu 3d": 24, "Se 4p": 21, "Sr 4d": 3, "the rest": 1}, "shares_of_the_lowest_empty_state_percent": {"Y 4d": 57, "Sr 4d": 28, "Cu 3d": 5, "Se 4p": 2, "Te 5p": 1, "the rest": 6}}, "structure": {"cell": {"a": 4.127, "b": 13.916, "c": 11.101}, "sites": [["Sr", "4c", 0, 0.2251, 0.25], ["Y", "4a", 0, 0, 0], ["Cu", "4c", 0, 0.5261, 0.25], ["Te", "4c", 0, 0.9097, 0.25], ["Se", "8f", 0, 0.3689, 0.5724]], "relaxed_in": "r²SCAN+rVV10", "starting_structure": "a calculated one from the Open Quantum Materials Database"}, "ground_state": {"method": "r²SCAN+rVV10", "program": "our DFT code", "energy_above_hull_meV_per_atom": 31, "magnetic_order": "none"}, "notes_on_the_results": {"notes": ["Part of Y 4d lies far down, among the s bands, which pull its lower mark down to −10.7 eV, and can pull its centre too, which comes out at −3.51 eV, so neither is given as a value."]}, "run_times": {"this_property": ["Our DFT code, r²SCAN+rVV10 single point with density of states, 2 runs (12 atoms, 147 k-points, 980-point k-mesh for the density of states): 42 to 48 s each on 16 vCPUs (AMD EPYC).", "Of these, the runs added for the analysis of the shells (methods run: r²SCAN+rVV10) used 11 vCPU-minutes.", "Of these, the runs added for the analysis of the band edges (methods run: r²SCAN+rVV10) used 13 vCPU-minutes.", "A calculation may also rest on runs that weren't added for it."]}}